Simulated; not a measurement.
{"formula": "CaO", "space_group": "Fm-3m", "property": "relaxed structure and ground state", "method": {"name": "BEEF-vdW", "program": "VASP 6.6.1", "in_general": "The crystal is relaxed with density functional theory in VASP, a plane-wave PAW code, using BEEF-vdW, a nonlocal van der Waals functional that was trained on molecules, solids and surfaces, with spin. DFT starts from a learned potential's guess (PET-MAD or PET-OMat) where that lies near the starting structure, and from the starting structure too where the guess goes far. A few collinear magnetic orders are tried wherever a moment survives, and the relaxation keeps the starting symmetry unless such an order lowers it. All this is at 0 K, for perfectly ordered crystals, without zero-point energy, spin–orbit coupling or a Hubbard U. VASP gives the energies, forces and stresses, and our own optimiser moves the atoms and the cell, with the stress corrected for the finite cutoff."}, "values": {"volume_Å3_per_atom": 14.29, "density_g_per_cm3": 3.26, "formation_energy_eV_per_atom": -3.039, "band_gap_eV": 3.84, "least_direct_gap_eV": 4.21, "magnetic_order": "none"}, "structure": {"cell": {"a": 4.853}, "sites": [["Ca", "4a", 0, 0, 0], ["O", "4b", 0.5, 0.5, 0.5]], "relaxed_in": "BEEF-vdW", "starting_structure": "a measured one from the Crystallography Open Database", "before_relaxation": {"space_group": "Fm-3m", "cell": {"a": 4.811}, "sites": [["Ca", "4a", 0, 0, 0], ["O", "4b", 0.5, 0.5, 0.5]]}}, "measured": ["Measured at 300 K: a = 4.811 Å (Fiquet et al., Physics and Chemistry of Minerals, 1999; COD 9006712). The relaxed volume is 2.6% larger."], "notes_on_the_results": {"notes": ["Relaxed CaO: space group Fm-3m, 2 atoms in the primitive cell, 14.29 Å³ per atom, 3.26 g/cm³", "Neighbours: Ca has 6 O at 2.43 Å [CaO₆ octahedron]. O has 6 Ca at 2.43 Å. The shortest Ca–Ca distance is 3.43 Å.", "Formation energy: −3.039 eV per atom, from fcc Ca (space group Fm-3m) and O₂ molecules.", "Magnetism: no moments survive from a start with parallel spins.", "Band gap (BEEF-vdW): 3.84 eV, indirect, from Γ to X. The least direct gap is 4.21 eV, at X."]}, "run_times": {"this_calculation": ["VASP, BEEF-vdW single point, 2 runs (2 atoms): 12 s (9×9×9 k-mesh) and 18 s (6×6×6 k-mesh, spin-polarised, light settings) on 16 vCPUs (AMD EPYC).", "The learned potential PET-OMat, finite-difference Hessian to precondition DFT's relaxation (2 atoms): 12 s on 4 vCPUs (AMD EPYC).", "VASP, BEEF-vdW relaxation (2 atoms, 6×6×6 k-mesh, 3 steps): 59 s on 16 vCPUs (AMD EPYC).", "VASP, BEEF-vdW single point with band energies (2 atoms, 7×7×7 k-mesh, bands at 78 k-points): 16 s on 16 vCPUs (AMD EPYC).", "Together these used 29 vCPU-minutes."]}}